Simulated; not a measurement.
{"formula": "Zr5Ru4Pt", "space_group": "P4/mmm", "property": "orbital make-up of the electronic states", "method": {"name": "r²SCAN, with Löwdin's projections of the states", "program": "our DFT code", "known_error": "In our tests on 61 crystals, our DFT code and VASP agreed within 0.05 eV on a centre and 1 point on a share nine times in ten, but another choice of orbitals often changes a share by 10 to 60% of itself, and typically moves a centre by 0.1 eV, or by 0.3 for an early metal's d and 0.7 for a metal's p."}, "notes": ["Our DFT code projects the states on free atoms' orbitals, made orthogonal by Löwdin's method, and our own script averages over energy, so counts and shares are approximate.", "A shell's centre is the mean energy of the middle 80% of its filled states, over all its element's atoms, and its marks are the means around their 10% and 90% points. Its count includes its share of the bonds, so a formally empty shell has one too.", "Energies are from the Fermi level, and states are counted down to −12 eV, or −17 for Zr 4d. A shell may have gaps between its marks, so its centre is a mean and needn't be a level. Weight in a distant band can pull a mark far out, and the centre too.", "Densities of states are of both spins, and are converged to about 5%, except beside narrow peaks and in dips. Those at the Fermi level are averaged over about 0.1 eV, so beside a steep edge they take in its tail.", "The rest of the states lies in shells that aren't named, such as most elements' outer s, or in no orbital, as between the atoms. Most metals' empty p shells aren't projected on, so their neighbours' counts and shares take in part of that weight.", "These states are calculated without spin–orbit coupling, which would split Pt 5d."], "structure": {"cell": {"a": 3.26, "c": 16.548}, "sites": [["Zr", "1a", 0, 0, 0], ["Zr", "2g", 0, 0, 0.1974], ["Zr", "2g", 0, 0, 0.3953], ["Ru", "2h", 0.5, 0.5, 0.0987], ["Ru", "2h", 0.5, 0.5, 0.2962], ["Pt", "1d", 0.5, 0.5, 0.5]], "relaxed_in": "r²SCAN", "starting_structure": "a calculated one from the Alexandria database"}, "values": {"filled_shells": {"Zr 4d": {"electrons_per_atom": 2.9, "centre_eV": -3.0, "lower_mark_eV": -4.8, "upper_mark_eV": -0.8}, "Ru 4d": {"electrons_per_atom": 7.4, "centre_eV": -2.81, "lower_mark_eV": -4.2, "upper_mark_eV": -1.5}, "Pt 5d": {"electrons_per_atom": 8.9, "centre_eV": -4.18, "lower_mark_eV": -5.3, "upper_mark_eV": -2.2}}, "states_at_the_fermi_level_per_eV_per_atom": 0.61, "mean_states_per_eV_per_atom_in_ranges_from_the_fermi_level": {"−1.5 to 0 eV": 0.46, "−0.3 to 0 eV": 0.56, "0 to 0.3 eV": 0.55, "0 to 1.5 eV": 1.05}, "shares_at_the_fermi_level_percent": {"Zr 4d": 47, "Ru 4d": 25, "Pt 5d": 12, "the rest": 16}, "states_at_the_fermi_level_per_eV_per_atom_of_its_element": {"Zr 4d": 0.57, "Ru 4d": 0.39, "Pt 5d": 0.72}}, "ground_state": {"method": "r²SCAN", "program": "our DFT code", "energy_above_hull_meV_per_atom": 65, "magnetic_order": "none"}, "notes_on_the_results": {"notes": ["Within 1.5 eV of the Fermi level the density of states, per eV and atom and averaged over about 0.1 eV, is highest (1.45) at +1.15 eV. Within 1.5 eV of the Fermi level it is lowest (0.27) at −0.65 eV."]}, "run_times": {"this_property": ["Our DFT code, r²SCAN single point with density of states (10 atoms, 363 k-points, 1,600-point k-mesh for the density of states): 29 s on 16 vCPUs (AMD EPYC)."]}}